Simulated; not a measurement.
{"property": "migration barrier of a dopant or an impurity", "host": "SnO2", "host_structure": "rutile", "guest": "P", "defect": "interstitial P", "charge": 3, "unpaired_electrons": 0, "choice_of_charge": "A rough first look in r²SCAN tried the charges +5, +3, +1 and −1, and set aside −1, for which it had no lowest form that held its carriers. This one was taken as the lowest of the rest over part of the gap. It needn't be the stable one at a given Fermi level.", "definition": "The highest point of the lowest path that was found on which the guest can travel without end in at least one direction, counted from the defect's lowest form (a form is a relaxed local minimum), at a fixed charge and spin. As for diffusion in equilibrium, the path needn't pass through that form, though a guest that starts there has to get out of it first. The guest may take a host atom's site while that atom stays beside it (within 3.3 Å for the lowest form, unless the path has a lower one, and about 4.7 Å on the way, or 0.3 Å more in the larger cell). It leaves out the energy to form the defect, and any trapping at others.", "method": "Plane-wave PAW DFT in our DFT code, on the host's r²SCAN lattice, with the supercell fixed and all atoms free. Forms were relaxed from many starts and joined by climbing-image elastic bands, in r²SCAN at 420 eV, in 72 sites with one mean-value k-point. The search then went on from its low forms and hops in 270 sites with one mean-value k-point. In all it took 123 relaxations and 116 bands in r²SCAN. r²SCAN's barrier is from single points on the deciding structures, at 520 eV with 2×2×2 k-points. HSE06's adds to each of those the change from r²SCAN to HSE06 in the 72-site cell, where both relaxed the forms and the bands. HSE06 had no search of its own. The barrier has no spin polarisation. Single points at 420 eV, with the searches' k-points, then tested the lowest form and the highest saddle against r²SCAN's triplet and, if that lay under 2.5 eV above, against a start with opposite spins. Warnings about magnetism can come from those. A charged cell has a uniform background, and no correction, which would nearly cancel in a barrier. There is no zero-point, thermal, spin–orbit or added dispersion term.", "known_errors": "Against measured barriers of interstitials, r²SCAN missed 13 in covalent semiconductors, mostly silicon, by 0.11 eV on average (at worst 0.75 too low); 5 of H, Li and He in TiO₂, SnO₂ and In₂O₃ by 0.42 eV on average (at worst 1.15 too low); and 10 loosely measured ones, most in nitrides, by 0.43 eV on average (at worst 1.15 too low). HSE06 did about as well. None was of a halogen or in HfO₂, ZrO₂ or Al₂O₃, and a measured barrier can include trapping or be along a harder direction. The search can miss a lower form or path. A second one, with other random starts and twice the effort, moved 3 of 97 barriers by over 0.1 eV. VASP, on the same structures, came within 0.02 eV of 18 r²SCAN barriers of closed-shell defects in hosts with a gap, on average, and 0.11 at worst.", "doubts": ["Some of these results are doubtful; see the notes after them."], "migration_barrier_eV": {"r2SCAN": 1.76, "HSE06": 1.85}, "r2SCAN_barrier_is_for_travel": "along [0 0 1]", "directions": {"about": "These are r²SCAN's as relaxed, and those by extent count from form A. Directions and planes are in the conventional cell, and stand for their equivalents, which together may span more dimensions than one path does. All but the lowest had a lighter search, and so are upper bounds.", "r2SCAN_barriers_by_extent_of_travel_eV": {"along [0 0 1]": 1.75, "in all three dimensions": 2.18}}, "path": {"about": "Structures and energies here are r²SCAN's as relaxed, before the final single points, and energies count from form A. A letter stands for all of a form's copies by symmetry, and a hop may be taken either way. Up to five of the lowest forms are listed, with those on the path. Other atoms than those named may lie well off their sites.", "forms": {"A": {"r2SCAN_energy_eV": 0.0, "is": "P 0.9 Å from a site of Sn, with a displaced Sn atom 2.4 Å from it. Nearest to the guest are 3 O at 1.56 to 1.57 Å."}, "B": {"r2SCAN_energy_eV": 0.46, "is": "P between the sites, with a displaced Sn atom 3.5 Å from it. Nearest to the guest are 4 O at 1.53 to 1.61 Å."}, "C": {"r2SCAN_energy_eV": 1.19, "is": "P between the sites. Nearest to the guest are 4 O at 1.55 Å."}, "D": {"r2SCAN_energy_eV": 1.45, "is": "P between the sites. Nearest to the guest are 6 O at 1.68 to 1.76 Å."}, "E": {"r2SCAN_energy_eV": 1.5, "is": "P 0.8 Å from a site of Sn, with a displaced Sn atom 3.0 Å from it. Nearest to the guest are 4 O at 1.53 to 1.60 Å."}, "F": {"r2SCAN_energy_eV": 1.5, "is": "P between the sites. Nearest to the guest are 5 O at 1.60 to 1.73 Å."}}, "hops": [{"hop": 1, "between": ["B", "A"], "largest_moves": "P by 0.8 Å", "r2SCAN_energies_along_it_eV": [0.47, 0.55, 0.8, 0.34, 0.0]}, {"hop": 2, "between": ["D", "B"], "largest_moves": "Sn by 1.5 Å and P by 0.9 Å", "r2SCAN_energies_along_it_eV": [1.45, 1.58, 1.51, 1.37, 0.57, 0.47]}, {"hop": 3, "between": ["F", "D"], "largest_moves": "Sn by 0.5 Å, O by 0.5 Å and P by 0.5 Å", "r2SCAN_energies_along_it_eV": [1.5, 1.52, 1.58, 1.54, 1.45]}, {"hop": 4, "between": ["C", "F"], "largest_moves": "P by 0.7 Å, O by 0.6 Å and Sn by 0.6 Å", "r2SCAN_energies_along_it_eV": [1.19, 1.36, 1.75, 1.52, 1.5], "is_the_highest": true}], "a_sequence_of_hops_that_repeats": [1, 2, 3, 4, 4, 3, 2, 1], "at_the_highest_saddle": "Nearest to the guest are 4 O at 1.58 to 1.63 Å."}, "r2SCAN_as_relaxed_by_sites_in_the_supercell_eV": {"72": 1.94, "270": 1.75, "72, for the larger cell's form and saddle": 1.94}, "structures": {"about": "The cells are the host's r²SCAN ones. The atoms are those within 4.5 Å of the guest, in Å from it, as r²SCAN relaxed them. The saddle needn't lie beside the lowest form.", "space_group": "P4_2/mnm (136)", "conventional_cell_ang": [[4.76, 0.0, 0.0], [0.0, 4.76, 0.0], [0.0, 0.0, 3.2]], "supercell_ang": [[14.28, 0.0, 0.0], [0.0, 14.28, 0.0], [0.0, 0.0, 16.002]], "lowest_form": ["P 0.00 0.00 0.00", "O -1.36 0.78 0.00", "O 0.73 0.26 1.36", "O 0.73 0.26 -1.36", "Sn -0.32 -2.36 0.00", "O 1.41 2.50 0.00", "O 1.62 -2.40 0.00", "O -1.11 -1.97 1.81", "O -1.11 -1.97 -1.81", "O 3.23 0.61 0.00", "Sn 2.39 1.62 -1.60", "Sn 2.39 1.62 1.60", "Sn -0.12 -0.93 3.25", "Sn -0.12 -0.93 -3.25", "Sn -2.50 1.60 1.66", "Sn -2.50 1.60 -1.66", "O -1.00 2.99 1.60", "O -1.00 2.99 -1.60", "O -1.50 0.58 3.16", "O -1.50 0.58 -3.17", "Sn -0.07 3.94 0.00", "O -3.34 -2.34 0.00", "O 1.42 -2.28 3.12", "O 1.42 -2.28 -3.12", "O -3.37 2.40 0.00", "O -3.84 0.04 1.59", "O -3.84 0.04 -1.59", "O 1.38 2.43 -3.18", "O 1.38 2.43 3.18", "O -1.45 -4.05 0.00", "Sn 2.47 -3.34 1.63", "Sn 2.47 -3.34 -1.63"], "highest_saddle": ["P 0.00 0.00 0.00", "O 0.71 1.00 -0.99", "O -1.35 0.78 0.37", "O 1.20 -0.98 0.41", "O -0.76 -1.16 -0.86", "O 0.70 1.16 1.63", "O -0.95 -1.58 1.90", "Sn -0.15 2.75 0.46", "Sn -0.07 -2.84 0.47", "Sn 2.62 -0.13 -1.34", "Sn -2.69 -0.14 -1.31", "Sn 2.44 -0.07 2.04", "O -1.53 0.76 -2.78", "O 1.43 -1.03 -2.77", "Sn -2.55 -0.23 2.06", "O 3.24 0.77 0.35", "O -3.34 -1.06 0.36", "O -1.02 3.14 -1.26", "O 0.86 -3.39 -1.21", "Sn -0.15 2.28 -2.91", "Sn 0.05 -2.57 -2.90", "O 1.38 -1.00 3.53", "O -1.51 0.72 3.55", "O -1.08 3.19 2.11", "O 1.51 3.74 0.36", "O 0.93 -3.45 2.05", "Sn -0.10 2.21 3.62", "O 3.81 -1.67 -1.21", "O -3.93 1.38 -1.21", "O -1.61 -4.02 0.37", "Sn -0.07 -2.49 3.61", "O 3.24 0.88 -2.91"]}, "notes_on_the_results": {"doubts": ["At the lowest form or the saddle a carrier is only weakly bound, and spreads over much of the supercell."]}, "warnings_in_any_run_including_those_set_aside": {"cutoff_below_recommended": "The cutoff of 420 eV is below the recommended 500 eV.", "lost_moment": "An atom or the cell lost its initial magnetic moment.", "changed_spin": "The magnetic moment of an atom or the cell changed by 0.1 Bohr magnetons between two SCF runs.", "neb_end_point": "The first end point is at least 0.262 eV higher than another geometry on the same side of the energy maximum, so the barrier from this end point is underestimated.", "gap_may_close": "The band gap may be spurious or overestimated because this calculation uses exact exchange with too few k-points."}, "run_times": ["a first look at one charge, with several r²SCAN relaxations side by side, in our DFT code (73 atoms): 195 s on 16 vCPUs (AMD EPYC).", "a stretch of the search, which is many r²SCAN relaxations and elastic bands, in our DFT code, 5 runs (73 to 271 atoms): 1,218 to 6,285 s each on 16 vCPUs (AMD EPYC).", "r²SCAN single point, in our DFT code, 2 runs (73 atoms): 15 s each on 16 vCPUs (AMD EPYC).", "r²SCAN single point, at the higher cutoff and on the finer mesh, in our DFT code, 3 runs (271 atoms): 294 to 428 s each on 16 vCPUs (AMD EPYC).", "relaxations in r²SCAN and then in HSE06, in our DFT code (73 atoms): 69 s on 16 vCPUs (AMD EPYC).", "elastic bands in r²SCAN and then in HSE06, with their ends' relaxations, in our DFT code, 2 runs (73 atoms): 196 to 209 s each on 16 vCPUs (AMD EPYC).", "HSE06 single point, in our DFT code (73 atoms): 43 s on 16 vCPUs (AMD EPYC).", "r²SCAN single points that test a closed shell against spin-polarised states, in our DFT code (271 atoms): 744 s on 16 vCPUs (AMD EPYC).", "r²SCAN and HSE06 single points that test a closed shell against spin-polarised states, in our DFT code, 2 runs (73 atoms): 161 to 166 s each on 16 vCPUs (AMD EPYC)."]}